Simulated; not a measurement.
{"formula": "Sr8Mg2Au", "space_group": "C2/m", "property": "plasma frequency and Fermi velocity", "method": {"name": "r²SCAN", "program": "The DFT code and BoltzTraP2 26.3.1", "known_error": "In our tests on 28 metals, its plasma frequencies missed the measured ones by 13% in the median and were mostly too high, most of all in the magnets Fe and FeSn, at 1.7 and 2.6 times the measured."}, "notes": ["BoltzTraP2 interpolated the bands from 2684 irreducible k-points. The sums over the Fermi surface are at 300 K, without spin–orbit coupling. The plasma frequency is Drude's, unscreened. All electrons are taken to have one mean free path λ, which isn't calculated. Correlations that make electrons heavier are left out.", "These are the figures of the magnetic order that is given, and can change much with that order."], "caution": "The crystal's structure or ground state is in some doubt; see the notes after the results.", "structure": {"cell": {"a": 20.89, "b": 6.063, "c": 7.846, "beta": 108.27}, "sites": [["Sr", "4i", 0.0911, 0, 0.4172], ["Sr", "4i", 0.1451, 0, 0.9564], ["Sr", "4i", 0.2906, 0, 0.7062], ["Sr", "4i", 0.4797, 0, 0.2114], ["Mg", "4i", 0.3182, 0, 0.277], ["Au", "2a", 0, 0, 0]], "relaxed_in": "r²SCAN", "starting_structure": "a calculated one from the Alexandria database"}, "values": {"plasma_frequency_eV": 2.17, "rms_fermi_velocity_1e5_m_per_s": 2.84, "resistivity_times_mean_free_path_1e-16_ohm_m2": 32.5, "lowest_plasma_frequency_eV": 2.07, "highest_plasma_frequency_eV": 2.26, "resistivity_times_mean_free_path_along_best_axis_1e-16_ohm_m2": 29.2, "resistivity_times_mean_free_path_along_worst_axis_1e-16_ohm_m2": 36.5, "spin_polarisation_of_current_percent": -5}, "ground_state": {"method": "r²SCAN", "program": "dft", "energy_above_hull_meV_per_atom": 64, "magnetic_order": "ferromagnetic", "kind_of_order_is_decided_in_this_method": false}, "notes_on_the_results": {"notes": ["The plasma frequency is 2.26 eV along b, 2.18 at 13° from the normal to the bc plane and 2.07 at 13° from c, with a root mean square of 2.17.", "The resistivity times λ is 29.2 × 10⁻¹⁶ Ω m² along b, 32.6 at 16° from the normal to the bc plane and 36.5 at 16° from c, with a harmonic mean of 32.5.", "The mean plasma frequency is 1.50 eV for the majority spin and 1.57 eV for the minority spin, which add in squares. In these sums the two spins have 0.47 and 0.49 states per eV and atom, with root-mean-square velocities of 2.80 and 2.87 × 10⁵ m/s. With one relaxation time, the current's spin polarisation is 5%, in favour of the minority spin.", "The remaining notes are on the crystal's structure and ground state.", "The magnetic order is undecided, since no order with opposed spins was tried. DFT often gives a metal weak moments that the real one lacks, so this one's may not be real."]}, "run_times": {"this_property": ["r²SCAN single point with band energies, 12 runs (11 atoms, 200 k-points, spin-polarised): from 49 s (bands at 58 k-points) to 2.4 min (bands at 894 k-points) on 16 vCPUs (AMD EPYC), summing to 21 min.", "BoltzTraP2, band interpolation and Boltzmann transport, 5 runs (11 atoms, 18 bands): from 2 s (58 irreducible k-points) to 44 s (2,684 irreducible k-points) on 4 vCPUs (AMD EPYC), summing to 60 s.", "Together these used 5.8 vCPU-hours."]}}